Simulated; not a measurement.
{"formula": "Y2CoIn8", "space_group": "P4/mmm", "property": "vacancy", "of": {"defect": "In vacancy", "charge": 0}, "method": {"name": "r²SCAN supercell, relaxed in a fixed cell", "program": "dft", "known_error": "In 25 pure metals the vacancy's energy was 0.3 eV from the measured one on average and up to 1.1 eV off; no alloy or metallic compound was checked, and of magnetic compounds only two oxides, whose O vacancies were 0.3 and 0.9 eV too high."}, "notes": ["An element's sites are numbered in the order in which the structure lists them."], "caution": "Some of these results are doubtful; see the notes after them.", "structure": {"cell": {"a": 4.566, "c": 12.095}, "sites": [["Y", "2g", 0, 0, 0.3067], ["Co", "1a", 0, 0, 0], ["In", "2e", 0, 0.5, 0.5], ["In", "2h", 0.5, 0.5, 0.3061], ["In", "4i", 0, 0.5, 0.1184]], "relaxed_in": "r²SCAN", "starting_structure": "a calculated one from the Materials Project"}, "values": {"formation_energy_with_its_atom_put_in_its_element_eV": null, "element_as": null, "change_of_net_moment_muB": null}, "ground_state": {"method": "r²SCAN", "program": "dft", "energy_above_hull_meV_per_atom": 0, "magnetic_order": "antiferromagnetic", "kind_of_order_is_decided_in_this_method": false}, "notes_on_the_results": {"notes": ["Those differ slightly, which adds to the error of any difference between the runs, and can by itself fail a check.", "Its energy isn't settled. It changes the moments of atoms over 5.6 Å away by up to 0.6 μB, so the supercell has left the crystal's magnetic state. In a supercell of 66 atoms that repeats every 10.2 Å, the calculation gave 0.63 eV for the vacancy on In1, against tetragonal In (space group I4/mmm). A lone vacancy's energy in this crystal may be very different, so nothing here counts as a value. A learned potential (PET-OMat) gave DFT its first guess.", "The remaining notes are on the crystal's structure and ground state.", "The magnetic order is undecided, since the lowest states are too close to rank with confidence. Only some starts reach its moments, and DFT often gives such a metal moments that the real one lacks, so this one's may not be real."]}, "run_times": {"this_property": ["The learned potential PET-OMat, relaxations of a supercell with a vacancy (65 atoms, 5 defect positions): 78 s on 16 vCPUs (AMD EPYC).", "r²SCAN relaxation in a fixed cell, 8 runs (12 k-points, spin-polarised): from 3.9 min (66 atoms, 4 steps) to 18 min (65 atoms, 15 steps) on 16 vCPUs (AMD EPYC), summing to 73 min.", "r²SCAN relaxation in a fixed cell, with its SCF unconverged (65 atoms, 12 k-points, spin-polarised): 19 min on 16 vCPUs (AMD EPYC).", "r²SCAN relaxation in a fixed cell (65 atoms, 12 k-points, spin-polarised, 4 steps): 55 min on 32 vCPUs (AMD EPYC).", "r²SCAN relaxation in a fixed cell (65 atoms, 12 k-points, spin-polarised, 4 steps): 96 min on 16 vCPUs (AMD EPYC).", "r²SCAN single point, 10 runs (spin-polarised): from 45 s (22 atoms, 36 k-points) to 11 min (65 atoms, 100 k-points) on 16 vCPUs (AMD EPYC), summing to 39 min.", "r²SCAN single point (65 atoms, 100 k-points, spin-polarised): 18 min on 32 vCPUs (AMD EPYC).", "Together these used 100 vCPU-hours.", "Its runs, timed or not, include those on the perfect crystal, but not any shared ones behind its element's energy."]}}